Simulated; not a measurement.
{"formula": "La2TiCo16", "space_group": "R3m", "property": "relaxed structure and formation energy", "method": {"name": "r²SCAN", "program": "dft", "known_error": "On magnetic metals in our tests, it missed measured formation enthalpies by 0.08 eV per atom and volumes by 2% on average. Its competing phases and elements may have used any of our builds. Put on one zero, their energies agreed within 0.13 meV per atom in nine of ten, but about one magnetic run in fifty ended in another state."}, "notes": ["A learned potential took the relaxation's first steps, and DFT finished it. No distortion of lower symmetry was looked for, except any that an order of spins or orbitals brings, so the crystal may be unstable against one.", "The hull is built from a list of measured and predicted phases of these elements, in the same method. Most of those were relaxed by a learned potential and then loosely by DFT, which in a few left the potential's cell as it was.", "In our tests the cohesive energies of 22 transition metals missed by 0.4 eV per atom on average, and a compound carries its elements' errors in proportion.", "The states at the Fermi level are averaged over about 0.1 eV.", "A label such as La1 counts that element's sites, in the structure's order.", "Our list of phases has no other structure of this formula, so none was compared.", "The relaxed crystal is itself among the listed phases, one from the Materials Project.", "r²SCAN puts the magnetic metals Cr, Fe and Co too low in energy beside many of their compounds, so one that has been made can seem unstable, most of all where that element is among its competing phases. In our tests, the formation energies of CoSb, Co₂P, Zr₂Co, HfCo₂, FeGe, FeSi and Cr₃Si lay about 0.1 to 0.2 eV per atom above measured ones, but those of Pt's alloys with Cr or Fe (CrPt₃, FePt, FePt₃ and Fe₃Pt) lay about as far below.", "r²SCAN can give a metal moments that are too large, or that the real one lacks, and can choose the wrong order."], "values": {"formation_energy_eV_per_atom": -0.031, "energy_above_hull_meV_per_atom": 29, "cohesive_energy_eV_per_atom": 4.67, "band_gap_eV": 0.0, "states_at_fermi_level_per_eV_per_atom": 0.85, "unenhanced_sommerfeld_coefficient_mJ_per_K2_per_mol_of_atoms": 2.0, "density_g_per_cm3": 8.28, "volume_Å3_per_atom": 13.38, "magnetic_order": "ferrimagnetic", "kind_of_order_is_decided_in_this_method": true, "net_moment_μB_per_formula_unit": 24.96, "dimensions_of_bonding": 3, "is_polar": true, "nearest_neighbours_Å": {"Co–Co": 2.38, "Ti–Co": 2.4, "La–Co": 3.03}, "neighbours": {"La1": "19 Co at 3.03 to 3.27 Å and 1 La at 3.70 Å", "La2": "18 Co at 3.05 to 3.39 Å, 1 Ti at 3.20 Å and 1 La at 3.70 Å", "Ti": "13 Co at 2.40 to 2.68 Å and 1 La at 3.20 Å", "Co1": "1 Ti at 2.40 Å, 12 Co (3 at 2.52, 3 at 2.54 and 6 at 2.71 Å) and 1 La at 3.03 Å", "Co2": "9 Co at 2.38 to 2.70 Å and 3 La (1 at 3.06 and 2 at 3.19 Å) [distorted icosahedron]", "Co3": "9 Co at 2.38 to 2.54 Å, 1 Ti at 2.63 Å and 2 La at 3.27 and 3.39 Å [icosahedron]", "Co4": "8 Co at 2.44 to 2.62 Å, 1 Ti at 2.62 Å and 3 La (1 at 3.03, 1 at 3.16 and 1 at 3.22 Å) [distorted icosahedron]", "Co5": "9 Co at 2.40 to 2.71 Å, 1 Ti at 2.68 Å and 2 La at 3.04 and 3.05 Å [distorted icosahedron]"}, "lowest_mixture_of_other_formulas": [{"formula": "LaCo13", "space_group": "Fm-3c", "share_of_atoms": 0.663, "formation_energy_eV_per_atom": -0.012, "structure_is_from": "the Materials Project"}, {"formula": "LaCo3", "space_group": "R-3m", "share_of_atoms": 0.232, "formation_energy_eV_per_atom": -0.036, "structure_is_from": "Alexandria"}, {"formula": "TiCo", "space_group": "Pm-3m", "share_of_atoms": 0.105, "formation_energy_eV_per_atom": -0.408, "structure_is_from": "the Materials Project"}], "energy_above_that_mixture_meV_per_atom": 29}, "structure": {"cell": {"a": 8.454, "c": 12.324}, "sites": [["La", "3a", 0, 0, 0], ["La", "3a", 0, 0, 0.3001], ["Ti", "3a", 0, 0, 0.5598], ["Co", "3a", 0, 0, 0.7544], ["Co", "9b", 0.1613, 0.8387, 0.8261], ["Co", "9b", 0.1692, 0.8308, 0.4873], ["Co", "9b", 0.1695, 0.8305, 0.1414], ["Co", "18c", 0.0005, 0.2858, 0.6547]], "relaxed_in": "r²SCAN", "before_relaxation": {"source": "a calculated one from the Materials Project", "space_group": "R3m", "cell": {"a": 8.477, "c": 12.313}, "sites": [["La", "3a", 0, 0, 0], ["La", "3a", 0, 0, 0.3033], ["Ti", "3a", 0, 0, 0.5616], ["Co", "3a", 0, 0, 0.7526], ["Co", "9b", 0.1623, 0.8377, 0.8335], ["Co", "9b", 0.169, 0.831, 0.4874], ["Co", "9b", 0.1697, 0.8303, 0.1416], ["Co", "18c", 0.0009, 0.2883, 0.6555]]}}, "notes_on_the_results": {"notes": ["The formation energy is relative to double hcp La, ω-Ti (lower in r²SCAN than its usual form) and ferromagnetic fcc Co (lower in r²SCAN than its usual form)."]}, "run_times": {"relaxation_and_ground_state": ["The learned potential PET-OMat, first guess at the structure, which DFT may not use (19 atoms): 10 s on 4 vCPUs (AMD EPYC).", "r²SCAN single point (19 atoms, 50 k-points, spin-polarised): 2.1 min on 4 vCPUs (AMD EPYC).", "r²SCAN single point (19 atoms, 6×6×6 k-mesh, spin-polarised, light settings): 62 s on 16 vCPUs (AMD EPYC).", "r²SCAN relaxation, 4 runs (spin-polarised): from 48 s (19 atoms, 175 k-points, 6 steps) to 2.3 min (38 atoms, 108 k-points, 9 steps) on 16 vCPUs, summing to 5.3 min.", "r²SCAN single point (19 atoms, 6×6×6 k-mesh, light settings): 89 s on 4 vCPUs (Intel Xeon).", "r²SCAN single point, 29 runs (spin-polarised): from 19 s (19 atoms, 6×6×6 k-mesh, light settings) to 3.5 min (38 atoms, 108 k-points, light settings) on 16 vCPUs, summing to 23 min.", "r²SCAN single point with band energies (19 atoms, 400 k-points, bands at 110 k-points, spin-polarised): 65 s on 16 vCPUs (AMD EPYC).", "Together these used 8.2 vCPU-hours."]}}